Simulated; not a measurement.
{"formula": "AgSnIrS3", "space_group": "Cmcm", "property": "orbital make-up of the electronic states", "method": {"name": "r²SCAN, with Löwdin's projections of the states", "program": "our DFT code", "known_error": "In our tests on 61 crystals, our DFT code and VASP agreed within 0.05 eV on a centre and 1 point on a share nine times in ten, but another choice of orbitals often changes a share by 10 to 60% of itself, and typically moves a centre by 0.1 eV, or by 0.3 for an early metal's d and 0.7 for a metal's p."}, "notes": ["Our DFT code projects the states on free atoms' orbitals, made orthogonal by Löwdin's method, and our own script averages over energy, so counts and shares are approximate.", "A shell's centre is the mean energy of the middle 80% of its filled states, over all its element's atoms, and its marks are the means around their 10% and 90% points. Its count includes its share of the bonds, so a formally empty shell has one too.", "Energies are from the Fermi level, and states are counted down to −12 eV, or −17 for Sn 5s, Sn 5p and S 3p. A shell may have gaps between its marks, so its centre is a mean and needn't be a level. Weight in a distant band can pull a mark far out, and the centre too.", "Densities of states are of both spins, and are converged to about 5%, except beside narrow peaks and in dips. Those at the Fermi level are averaged over about 0.1 eV, so beside a steep edge they take in its tail.", "The rest of the states lies in shells that aren't named, such as most elements' outer s, or in no orbital, as between the atoms. Most metals' empty p shells aren't projected on, so their neighbours' counts and shares take in part of that weight.", "These states are calculated without spin–orbit coupling, which would split Ir 5d and Sn 5p.", "The remaining notes are on the crystal's structure and ground state.", "r²SCAN puts Cu's and Ag's filled d levels too high, so such a compound's gap is typically 0.6 to 1.1 eV too narrow, and can close."], "caution": "Some of these results are doubtful; see the notes after them.", "structure": {"cell": {"a": 3.626, "b": 15.474, "c": 9.015}, "sites": [["Ag", "4c", 0, 0.3043, 0.25], ["Sn", "4c", 0, 0.6637, 0.25], ["Ir", "4a", 0, 0, 0], ["S", "4c", 0, 0.045, 0.25], ["S", "8f", 0, 0.4002, 0.0269]], "relaxed_in": "r²SCAN", "starting_structure": "a calculated one from the Open Quantum Materials Database"}, "values": {"filled_shells": {"Ag 4d": {"electrons_per_atom": 9.8, "centre_eV": -4.06, "lower_mark_eV": -5.2, "upper_mark_eV": -2.7}, "Sn 5s": {"electrons_per_atom": 1.5, "centre_eV": -6.71, "lower_mark_eV": -10.8, "upper_mark_eV": -2.0}, "Sn 5p": {"electrons_per_atom": 2.2, "centre_eV": null, "lower_mark_eV": null, "upper_mark_eV": -0.6}, "Ir 5d": {"electrons_per_atom": 7.5, "centre_eV": -2.94, "lower_mark_eV": -5.8, "upper_mark_eV": -0.7}, "S 3p": {"electrons_per_atom": 4.5, "centre_eV": -3.8, "lower_mark_eV": -6.7, "upper_mark_eV": -0.9}}, "states_at_the_fermi_level_per_eV_per_atom": 0.058, "mean_states_per_eV_per_atom_in_ranges_from_the_fermi_level": {"−1.5 to 0 eV": 0.64, "−0.3 to 0 eV": 0.58, "0 to 0.3 eV": 0.036, "0 to 1.5 eV": 0.12}, "shares_at_the_fermi_level_percent": {"S 3p": 42, "Ir 5d": 29, "Sn 5p": 14, "Ag 4d": 6, "Sn 5s": 3, "the rest": 6}, "states_at_the_fermi_level_per_eV_per_atom_of_its_element": {"Ag 4d": 0.021, "Sn 5s": 0.012, "Sn 5p": 0.05, "Ir 5d": 0.1, "S 3p": 0.049}}, "ground_state": {"method": "r²SCAN", "program": "our DFT code", "energy_above_hull_meV_per_atom": 84, "magnetic_order": "none"}, "notes_on_the_results": {"notes": ["Part of Sn 5p lies far down, among the s bands, which pull its lower mark down to −12.5 eV, and can pull its centre too, which comes out at −4.15 eV, so neither is given as a value.", "Averaged over about 0.1 eV, the curve that gives the ranges' means has 0.129 at its own Fermi level, so the figures at the Fermi level depend much on how the states are smeared and sampled.", "Within 1.5 eV of the Fermi level the density of states, per eV and atom and averaged over about 0.1 eV, is highest (0.84) at −1.30 eV. Within 1.5 eV of the Fermi level it is lowest (0.035) at +0.10 eV."]}, "run_times": {"this_property": ["Our DFT code, r²SCAN single point with density of states (12 atoms, 400 k-points, 2,888-point k-mesh for the density of states): 60 s on 16 vCPUs (AMD EPYC)."]}}